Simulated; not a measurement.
{"series": "added N (1/12 for each (1×1) cell), on bare bcc (110) faces of the class: metal", "what_changes": "the material, and with it the slab's cell and thickness", "about": "These values are gathered from the members' own records, and the series may have further members that aren't given here. A pair of members is compared in the methods that have both. The methods disagree on it if two put it in opposite orders, each by more than any stated margin, and it's otherwise too close to tell if one is within that margin. Signs are counted likewise. A percentage is null where the mean size is within the margin. Agreement between methods doesn't show that they're right.", "quantities": [{"quantity": "the mean energy of 1/2 N₂(g) → N(surface), in eV", "methods_and_checks": ["r²SCAN+rVV10, on the lowest structures that a search on learned potentials and DFT's relaxations found. A mean or a change counts from the starting surface. RPBE and rev-vdW-DF2 are single points on the r²SCAN+rVV10 structures and lattice, and of those only rev-vdW-DF2 has dispersion. The cell keeps the untreated lattice, so a modified layer can be strained. Energies have no zero-point, thermal or spin–orbit terms, and none is a barrier. Against measurements, r²SCAN+rVV10 overbound atoms on metals by a mean 12% of their bonds (28% for halogens), where RPBE erred by 5%, and its shifts of levels were off by 38%. Both missed our marks."], "members": [{"member": "bare Mo(110), at 1.2 per nm²", "note": "The added atoms lie on the surface, and break none of its back bonds.", "r²SCAN+rVV10": -1.88, "RPBE": -1.3, "rev-vdW-DF2": -1.7}, {"member": "bare Nb(110), at 1.1 per nm²", "note": "The added atoms lie on the surface, and break none of its back bonds.", "r²SCAN+rVV10": -3.19, "RPBE": -2.33, "rev-vdW-DF2": -2.87}, {"member": "bare W(110), at 1.2 per nm²", "note": "The added atoms lie on the surface, and break none of its back bonds.", "r²SCAN+rVV10": -2.16, "RPBE": -1.54, "rev-vdW-DF2": -1.95}], "agreement": {"margin": 0.03, "all methods": {"on_each_member's_sign": {"agree": 3, "disagree": 0}, "on_each_pair's_order": {"agree": 3, "disagree": 0}}, "RPBE against r²SCAN+rVV10": {"on_each_member's_sign": {"agree": 3, "disagree": 0}, "on_each_pair's_order": {"agree": 3, "disagree": 0}, "mean_difference": 0.687, "mean_absolute_difference_as_percent_of_the_mean_size": 28.5, "mean_absolute_difference_in_changes_between_members_as_percent_of_their_mean_size": 21.4}, "rev-vdW-DF2 against r²SCAN+rVV10": {"on_each_member's_sign": {"agree": 3, "disagree": 0}, "on_each_pair's_order": {"agree": 3, "disagree": 0}, "mean_difference": 0.237, "mean_absolute_difference_as_percent_of_the_mean_size": 9.8, "mean_absolute_difference_in_changes_between_members_as_percent_of_their_mean_size": 10.7}}}, {"quantity": "the change of the work function, in eV", "methods_and_checks": ["r²SCAN+rVV10, on the lowest structures that a search on learned potentials and DFT's relaxations found. A mean or a change counts from the starting surface. RPBE and rev-vdW-DF2 are single points on the r²SCAN+rVV10 structures and lattice, and of those only rev-vdW-DF2 has dispersion. The cell keeps the untreated lattice, so a modified layer can be strained. Energies have no zero-point, thermal or spin–orbit terms, and none is a barrier. Against measurements, r²SCAN+rVV10 overbound atoms on metals by a mean 12% of their bonds (28% for halogens), where RPBE erred by 5%, and its shifts of levels were off by 38%. Both missed our marks."], "members": [{"member": "bare Mo(110), at 1.2 per nm²", "r²SCAN+rVV10": 0.11, "RPBE": 0.11, "rev-vdW-DF2": 0.12}, {"member": "bare Nb(110), at 1.1 per nm²", "r²SCAN+rVV10": -0.06, "RPBE": -0.06, "rev-vdW-DF2": -0.05}, {"member": "bare W(110), at 1.2 per nm²", "r²SCAN+rVV10": 0.07, "RPBE": 0.08, "rev-vdW-DF2": 0.08}], "agreement": {"margin": 0.03, "all methods": {"on_each_member's_sign": {"agree": 3, "disagree": 0}, "on_each_pair's_order": {"agree": 2, "disagree": 0, "too_close_to_tell": 1}}, "RPBE against r²SCAN+rVV10": {"on_each_member's_sign": {"agree": 3, "disagree": 0}, "on_each_pair's_order": {"agree": 2, "disagree": 0, "too_close_to_tell": 1}, "mean_difference": 0.00333, "mean_absolute_difference_as_percent_of_the_mean_size": 4.2, "mean_absolute_difference_in_changes_between_members_as_percent_of_their_mean_size": 5.9}, "rev-vdW-DF2 against r²SCAN+rVV10": {"on_each_member's_sign": {"agree": 3, "disagree": 0}, "on_each_pair's_order": {"agree": 3, "disagree": 0}, "mean_difference": 0.01, "mean_absolute_difference_as_percent_of_the_mean_size": 12.5, "mean_absolute_difference_in_changes_between_members_as_percent_of_their_mean_size": 0.0}}}]}